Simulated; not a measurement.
{"formula": "Ga27As26N", "space_group": "F-43m", "property": "relaxed structure and formation energy", "method": {"name": "r²SCAN", "program": "dft", "known_error": "On compounds other than oxides and halides in our tests, it missed measured formation enthalpies by 0.06 eV per atom and volumes by 1.6% on average. Its competing phases and elements may have used any of our builds. Put on one zero, their energies agreed within 0.13 meV per atom in nine of ten, but about one magnetic run in fifty ended in another state."}, "notes": ["A learned potential took the relaxation's first steps, and DFT finished it. No distortion of lower symmetry was looked for, except any that an order of spins or orbitals brings, so the crystal may be unstable against one.", "The hull is built from a list of measured and predicted phases of these elements, in the same method. Most of those were relaxed by a learned potential and then loosely by DFT, which in a few left the potential's cell as it was.", "A label such as Ga1 counts that element's sites, in the structure's order.", "The formation energy is relative to α-Ga, black As (not its usual form) and N₂ molecules.", "Our list of phases has no other structure of this formula, so none was compared."], "caution": "Some of these results are doubtful; see the notes after them.", "values": {"formation_energy_eV_per_atom": -0.427, "energy_above_hull_meV_per_atom": 34, "cohesive_energy_eV_per_atom": 3.32, "band_gap_eV": 0.17, "density_g_per_cm3": 5.32, "volume_Å3_per_atom": 22.23, "magnetic_order": "none", "dimensions_of_bonding": 3, "is_polar": false, "nearest_neighbours_Å": {"Ga–N": 2.08, "Ga–As": 2.43}, "neighbours": {"Ga1, Ga3 and Ga5": "4 As at 2.43 to 2.44 Å [GaAs₄ tetrahedron]", "Ga2": "1 N at 2.08 Å and 3 As at 2.51 Å [GaNAs₃ tetrahedron, angles 102 to 116°]", "Ga4": "4 As (2 at 2.44 and 2 at 2.49 Å) [GaAs₄ tetrahedron]", "As1, As2 and As3": "4 Ga at 2.43 to 2.44 Å", "As4": "4 Ga (2 at 2.43, 1 at 2.49 and 1 at 2.51 Å)", "N": "4 Ga at 2.08 Å"}, "shortest_distances_of_other_pairs_Å": {"Ga–Ga": 3.4}, "lowest_mixture_of_other_formulas": [{"formula": "GaAs", "space_group": "F-43m", "share_of_atoms": 0.963, "formation_energy_eV_per_atom": -0.454, "structure_is_from": "the Materials Project"}, {"formula": "GaN", "space_group": "P6_3mc", "share_of_atoms": 0.037, "formation_energy_eV_per_atom": -0.653, "structure_is_from": "the Materials Project"}], "energy_above_that_mixture_meV_per_atom": 34}, "structure": {"cell": {"a": 16.871}, "sites": [["Ga", "4a", 0, 0, 0], ["Ga", "16e", 0.3213, 0.3213, 0.3213], ["Ga", "16e", 0.6671, 0.6671, 0.6671], ["Ga", "24f", 0.3336, 0, 0], ["Ga", "48h", 0.1663, 0.1663, 0.0005], ["As", "16e", 0.5837, 0.5837, 0.5837], ["As", "16e", 0.9167, 0.9167, 0.9167], ["As", "24g", 0.5829, 0.25, 0.25], ["As", "48h", 0.0863, 0.0863, 0.2503], ["N", "4c", 0.25, 0.25, 0.25]], "relaxed_in": "r²SCAN", "before_relaxation": {"source": "a calculated one from the Open Quantum Materials Database", "space_group": "F-43m", "cell": {"a": 17.097}, "sites": [["Ga", "4a", 0, 0, 0], ["Ga", "16e", 0.3212, 0.3212, 0.3212], ["Ga", "16e", 0.6671, 0.6671, 0.6671], ["Ga", "24f", 0.3336, 0, 0], ["Ga", "48h", 0.1663, 0.1663, 0.0005], ["As", "16e", 0.5837, 0.5837, 0.5837], ["As", "16e", 0.9167, 0.9167, 0.9167], ["As", "24g", 0.5828, 0.25, 0.25], ["As", "48h", 0.0864, 0.0864, 0.2502], ["N", "4c", 0.25, 0.25, 0.25]]}}, "notes_on_the_results": {"notes": ["Through their 4 As, Ga1 and Ga3 to Ga5 each share corners with 12 Ga (Ga–As–Ga 108 to 117°). Through its 3 As and 1 N, Ga2 shares corners with 12 Ga (Ga–N/As–Ga 108 to 117°).", "No moments survive from a start with parallel spins.", "Whether the band gap is direct is left open, since the calculated cell is nearly 27 copies of a smaller one, whose bands it folds together.", "In r²SCAN, a gap as narrow as this crystal's is often half the real one, or less."]}, "run_times": {"relaxation_and_ground_state": ["The learned potential PET-MAD, first guess at the structure, which DFT may not use (54 atoms): 13 s on 4 vCPUs (AMD EPYC).", "r²SCAN single point, 3 runs (54 atoms): from 13 s (16 k-points, spin-polarised, light settings) to 33 s (4×4×4 k-mesh) on 16 vCPUs (AMD EPYC), summing to 65 s.", "r²SCAN single point (54 atoms, 16 k-points, light settings): 25 s on 4 vCPUs (AMD EPYC).", "r²SCAN relaxation (54 atoms, 16 k-points, 4 steps): 18 s on 16 vCPUs (AMD EPYC).", "r²SCAN single point with band energies, 3 runs (54 atoms, 3×3×3 k-mesh): from 19 s (bands at 2 k-points) to 55 s (bands at 22 k-points) on 16 vCPUs (AMD EPYC), summing to 95 s.", "Together these used 50 vCPU-minutes."]}}